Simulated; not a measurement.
{"series": "Permittivity and gap: rutile TiO₂ with 1 Er for Ti in 16 formula units, made neutral, in the lowest arrangement found, stress-free", "what_changes": "what makes it neutral", "about": "These values are gathered from the members' own records, and the series may have further members that aren't given here. A pair of members is compared in the methods that have both. The methods disagree on it if two put it in opposite orders, each by more than any stated margin, and it's otherwise too close to tell if one is within that margin. Signs are counted likewise. A percentage is null where the mean size is within the margin. Agreement between methods doesn't show that they're right.", "quantities": [{"quantity": "1000 over the mean static permittivity", "methods_and_checks": ["DFT in VASP at 0 K, in small ordered cells, from structures that the learned potential PET-MAD proposed. Each functional has its own relaxations. A ferroelectric cell's permittivity is that of one frozen domain. So a dopant or strain that makes it more polar can lower it here, and yet raise it at room temperature, by bringing the Curie point nearer. No such permittivity has a check against measurements. Of the checks against measurements that bear on such cells, r²SCAN+rVV10 passed 1 and missed 3, as the members' records say. It missed the check of changes with doping and alloying. A doped cell is one arrangement in one shape of cell, either of which can decide the sign of a change. Undoped rutile TiO₂ is much too soft here. Its permittivity in r²SCAN+rVV10 is about 270 along a and 440 along c, against a measured 90 and 167 at room temperature, and 115 and 251 at 4 K (Samara and Peercy). So it probably turns polar too readily with strain or dopants. In PBEsol even the stress-free crystal distorts, by its vibration at (½, ½, ¼), which the real one doesn't."], "agreement": {"margin": 0.3, "all methods": {"on_each_pair's_order": {"agree": 1, "disagree": 1, "too_close_to_tell": 1}}}}, {"quantity": "the permittivity between fields of ±1 MV/cm along the most polarisable axis", "methods_and_checks": ["DFT in VASP at 0 K, in small ordered cells, from structures that the learned potential PET-MAD proposed. Each functional has its own relaxations. Of the checks against measurements that bear on such cells, r²SCAN+rVV10 passed none and missed 1, as the members' records say. A doped cell is one arrangement in one shape of cell, either of which can decide the sign of a change."], "agreement": {"margin": 6.8, "all methods": {"on_each_pair's_order": {"agree": 2, "disagree": 0, "too_close_to_tell": 1}}}}, {"quantity": "the gap, in eV", "methods_and_checks": ["DFT in VASP at 0 K, in small ordered cells, from structures that the learned potential PET-MAD proposed. Each functional has its own relaxations, but for the hybrids and any G₀W₀, which are on the r²SCAN+rVV10 structures. Of the checks against measurements that bear on such cells, HSE06 passed 1 and missed none, as the members' records say. A doped cell is one arrangement in one shape of cell, either of which can decide the sign of a change."], "agreement": {"margin": 0.02, "all methods": {"on_each_pair's_order": {"agree": 2, "disagree": 0, "too_close_to_tell": 1}}}}]}